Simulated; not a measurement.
{"formula": "Sr4Ca3Sn3N2", "space_group": "Cmmm", "property": "relaxed structure and formation energy", "method": {"name": "r²SCAN", "program": "dft", "known_error": "On alloys and other crystals with few anions or none in our tests, it missed measured formation enthalpies by 0.05 eV per atom and volumes by 1.5% on average. Its competing phases and elements may have used one too. Put on one zero, their energies agreed within 0.13 meV per atom in nine of ten, but about one magnetic run in fifty ended in another state."}, "notes": ["A learned potential took the relaxation's first steps, and DFT finished it. No distortion of lower symmetry was looked for, except any that an order of spins or orbitals brings, so the crystal may be unstable against one.", "The values with spin–orbit coupling rest on a further run, with no atom moved. All the others leave it out.", "The hull is built from a list of measured and predicted phases of these elements, in the same method. Most of those were relaxed by a learned potential and then loosely by DFT, which in a few left the potential's cell as it was.", "The states at the Fermi level are averaged over about 0.1 eV.", "A label such as Sr1 counts that element's sites, in the structure's order.", "Our list of phases has no other structure of this formula, so none was compared."], "caution": "Some of these results are doubtful; see the notes after them.", "structure": {"cell": {"a": 4.881, "b": 25.089, "c": 5.271}, "sites": [["Sr", "4i", 0, 0.1963, 0], ["Sr", "4j", 0, 0.0945, 0.5], ["Ca", "2a", 0, 0, 0], ["Ca", "4i", 0, 0.4079, 0], ["Sn", "2c", 0.5, 0, 0.5], ["Sn", "4j", 0, 0.2897, 0.5], ["N", "4i", 0, 0.0993, 0]], "relaxed_in": "r²SCAN", "before_relaxation": {"source": "a calculated one from the Open Quantum Materials Database", "space_group": "Cmmm", "cell": {"a": 4.909, "b": 25.013, "c": 5.275}, "sites": [["Sr", "4i", 0, 0.1971, 0], ["Sr", "4j", 0, 0.0952, 0.5], ["Ca", "2a", 0, 0, 0], ["Ca", "4i", 0, 0.407, 0], ["Sn", "2c", 0.5, 0, 0.5], ["Sn", "4j", 0, 0.2906, 0.5], ["N", "4i", 0, 0.0995, 0]]}}, "values": {"formation_energy_eV_per_atom": -0.87, "energy_above_hull_meV_per_atom": 2, "cohesive_energy_eV_per_atom": 3.6, "band_gap_eV": 0.0, "states_at_fermi_level_per_eV_per_atom": 0.07, "unenhanced_sommerfeld_coefficient_mJ_per_K2_per_mol_of_atoms": 0.16, "density_g_per_cm3": 4.4, "volume_Å3_per_atom": 26.89, "magnetic_order": "none", "formation_energy_with_spin_orbit_eV_per_atom": -0.871, "band_gap_with_spin_orbit_eV": 0.0, "states_at_fermi_level_with_spin_orbit_per_eV_per_atom": 0.07, "dimensions_of_bonding": 3, "is_polar": false, "nearest_neighbours_Å": {"Sr–N": 2.43, "Ca–N": 2.45, "Sn–Sn": 3.15, "Sr–Sn": 3.4}, "neighbours": {"Sr1": "1 N at 2.43 Å, 6 Sn (2 at 3.53 and 4 at 3.61 Å) and 2 Ca at 3.58 Å", "Sr2": "2 N at 2.64 Å (175° apart), 4 Sn (2 at 3.40 and 2 at 3.80 Å), 6 Ca (2 at 3.54 and 4 at 3.59 Å) and 2 Sr at 3.67 Å", "Ca1": "2 N at 2.49 Å (180° apart), 4 Ca at 3.36 Å, 4 Sr at 3.54 Å and 4 Sn at 3.59 Å", "Ca2": "2 N at 2.45 Å (172° apart), 2 Ca at 3.36 Å, 4 Sn (2 at 3.50 and 2 at 3.97 Å) and 6 Sr (2 at 3.58 and 4 at 3.59 Å)", "Sn1": "4 Sr at 3.40 Å and 8 Ca (4 at 3.50 and 4 at 3.59 Å) [cuboctahedron]", "Sn2": "2 Sn at 3.15 Å (102° apart), 8 Sr (2 at 3.53, 4 at 3.61 and 2 at 3.80 Å) and 2 Ca at 3.97 Å", "N": "3 Sr (1 at 2.43 and 2 at 2.64 Å) and 3 Ca (2 at 2.45 and 1 at 2.49 Å) [NSr₃Ca₃ octahedron, angles 86 to 94°]"}, "shortest_distances_of_other_pairs_Å": {"Sr–Sr": 3.64}, "lowest_mixture_of_other_formulas": [{"formula": "Sr7Sn3N2", "space_group": "Pmna", "share_of_atoms": 0.571, "formation_energy_eV_per_atom": -0.811, "structure_is_from": "OQMD"}, {"formula": "Ca7Sn3N2", "space_group": "Cmmm", "share_of_atoms": 0.429, "formation_energy_eV_per_atom": -0.953, "structure_is_from": "Alexandria"}], "energy_above_that_mixture_meV_per_atom": 2}, "notes_on_the_results": {"notes": ["The formation energy is relative to fcc Sr (ferromagnetic in r²SCAN, unlike the real metal; the moments lower it by about 8 meV per atom), fcc Ca, grey Sn and N₂ molecules.", "The relaxed crystal is itself among the listed phases, one from OQMD.", "No moments survive from a start with parallel spins.", "It has no gap, as the valence and conduction bands overlap, by at least 0.41 eV.", "With spin–orbit coupling it has no gap, as the valence and conduction bands overlap by at least 0.37 eV. Without it there is none, as they overlap by at least 0.41 eV. The two overlaps come from different k-points, so a change in them needn't all be the coupling's.", "Its bands, in r²SCAN, touch or overlap only slightly, and that functional can close a real gap."]}, "run_times": {"relaxation_and_ground_state": ["The learned potential PET-MAD, first guess at the structure, which DFT may not use (12 atoms): 15 s on 4 vCPUs (AMD EPYC).", "r²SCAN single point, 3 runs (12 atoms): from 11 s (100 k-points, light settings) to 26 s (30 k-points, spin-polarised) on 4 vCPUs (AMD EPYC), summing to 58 s.", "r²SCAN single point (12 atoms, 320 k-points): 16 s on 16 vCPUs (AMD EPYC).", "r²SCAN relaxation (12 atoms, 189 k-points, 6 steps): 13 s on 16 vCPUs (AMD EPYC).", "r²SCAN single point with band energies, 3 runs (12 atoms, 160 k-points): from 9 s (bands at 33 k-points) to 26 s (bands at 404 k-points) on 16 vCPUs (AMD EPYC), summing to 54 s.", "r²SCAN single point with band energies (12 atoms, 160 k-points, bands at 10 k-points): 17 s on 4 vCPUs (AMD EPYC).", "r²SCAN single point with density of states (12 atoms, 72 k-points, 576-point k-mesh for the density of states): 14 s on 16 vCPUs (AMD EPYC).", "r²SCAN+SOC single point with density of states (12 atoms, 72 k-points, 576-point k-mesh for the density of states): 35 s on 16 vCPUs (AMD EPYC).", "r²SCAN+SOC single point with band energies (12 atoms, 72 k-points, bands at 14 k-points): 18 s on 16 vCPUs (AMD EPYC).", "Together these used 46 vCPU-minutes."]}}